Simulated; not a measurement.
{"formula": "TiTaBi", "space_group": "P4/nmm", "property": "magnetic ground state among collinear orders", "method": {"name": "r²SCAN+rVV10", "program": "dft", "known_error": "On metals with no moment on V to Ni or in an f shell in our tests, it told rightly whether a magnet has a net moment or is an antiferromagnet in 4 of 7, gave moments to 7 of 18 that have no magnetic order, and made weak magnets' moments several times too large. Its competing phases and elements may have used any of our builds. Put on one zero, their energies agreed within 0.13 meV per atom in nine of ten, but about one magnetic run in fifty ended in another state."}, "notes": ["The values leave out spin–orbit coupling."], "caution": "Some of these results are doubtful; see the notes after them.", "structure": {"origin_choice": 2, "cell": {"a": 3.394, "c": 11.442}, "sites": [["Ti", "2c", 0.25, 0.25, 0.1976], ["Ta", "2c", 0.25, 0.25, 0.9326], ["Bi", "2c", 0.25, 0.25, 0.6453]], "relaxed_in": "r²SCAN+rVV10", "starting_structure": "a calculated one from the Alexandria database"}, "values": {"magnetic_order": "none", "kind_of_order_is_decided_in_this_method": true, "net_moment_μB_per_formula_unit": 0.0}, "ground_state": {"method": "r²SCAN+rVV10", "program": "dft", "energy_above_hull_meV_per_atom": 51}, "notes_on_the_results": {"notes": ["The crystal's relaxation moved far from the starting structure.", "The crystal's relaxation began in space group P2_1/m with 6 atoms in the primitive cell, and ended within 0.03 Å of the higher symmetry of space group P4/nmm.", "No lower state came from starting with parallel or opposed spins."]}}